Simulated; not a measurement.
{"formula": "RbLi7Ge8", "space_group": "P6_3mc", "property": "relaxed structure and formation energy", "method": {"name": "r²SCAN", "program": "dft", "known_error": "On alloys and other crystals with few anions or none in our tests, it missed measured formation enthalpies by 0.05 eV per atom and volumes by 1.5% on average. Its competing phases and elements may have used any of our builds. Put on one zero, their energies agreed within 0.13 meV per atom in nine of ten, but about one magnetic run in fifty ended in another state."}, "notes": ["A learned potential took the relaxation's first steps, and DFT finished it. No distortion of lower symmetry was looked for, except any that an order of spins or orbitals brings, so the crystal may be unstable against one.", "The hull is built from a list of measured and predicted phases of these elements, in the same method. Most of those were relaxed by a learned potential and then loosely by DFT, which in a few left the potential's cell as it was.", "A label such as Rb1 counts that element's sites, in the structure's order.", "The formation energy is relative to bcc Rb, bcc Li and diamond Ge.", "Our list of phases has no other structure of this formula, so none was compared."], "caution": "Some of these results are doubtful; see the notes after them.", "structure": {"cell": {"a": 9.694, "c": 16.475}, "sites": [["Rb", "2b", "1/3", "2/3", 0], ["Rb", "2b", "1/3", "2/3", 0.429], ["Li", "2a", 0, 0, 0.1213], ["Li", "2a", 0, 0, 0.4372], ["Li", "6c", 0.1602, 0.8398, 0.8686], ["Li", "6c", 0.1664, 0.8336, 0.6845], ["Li", "6c", 0.4429, 0.5571, 0.2228], ["Li", "6c", 0.4744, 0.5256, 0.5876], ["Ge", "2b", "1/3", "2/3", 0.6628], ["Ge", "6c", 0.0905, 0.9095, 0.2789], ["Ge", "6c", 0.1726, 0.8274, 0.1518], ["Ge", "6c", 0.4205, 0.5795, 0.7916], ["Ge", "12d", 0.0028, 0.2629, 0.5202]], "relaxed_in": "r²SCAN", "before_relaxation": {"source": "a calculated one from the Materials Project", "space_group": "P6_3mc", "cell": {"a": 9.752, "c": 16.6}, "sites": [["Rb", "2b", "1/3", "2/3", 0], ["Rb", "2b", "1/3", "2/3", 0.4375], ["Li", "2a", 0, 0, 0.12], ["Li", "2a", 0, 0, 0.4389], ["Li", "6c", 0.1609, 0.8391, 0.8695], ["Li", "6c", 0.1661, 0.8339, 0.6854], ["Li", "6c", 0.4401, 0.5599, 0.2293], ["Li", "6c", 0.4779, 0.5221, 0.5956], ["Ge", "2b", "1/3", "2/3", 0.6626], ["Ge", "6c", 0.0918, 0.9082, 0.2817], ["Ge", "6c", 0.1741, 0.8259, 0.1531], ["Ge", "6c", 0.4215, 0.5785, 0.7924], ["Ge", "12d", 0.003, 0.2656, 0.5205]]}}, "values": {"formation_energy_eV_per_atom": -0.27, "energy_above_hull_meV_per_atom": 34, "cohesive_energy_eV_per_atom": 2.95, "band_gap_eV": 0.53, "gap_is_direct": false, "least_direct_gap_eV": 0.59, "density_g_per_cm3": 3.54, "volume_Å3_per_atom": 20.95, "magnetic_order": "none", "dimensions_of_bonding": 3, "is_polar": true, "nearest_neighbours_Å": {"Ge–Ge": 2.49, "Li–Ge": 2.56, "Rb–Li": 3.53}, "neighbours": {"Rb1": "6 Li (3 at 3.54 and 3 at 3.62 Å) and 12 Ge (6 at 3.66, 3 at 3.68 and 3 at 3.73 Å)", "Rb2": "6 Li (3 at 3.53 and 3 at 3.86 Å) and 7 Ge (1 at 3.85 and 6 at 3.91 Å)", "Li1": "12 Ge (3 at 2.94, 3 at 3.01 and 6 at 3.03 Å) and 4 Li (3 at 2.98 and 1 at 3.03 Å)", "Li2": "9 Ge (6 at 2.88 and 3 at 3.02 Å) and 4 Li (3 at 2.92 and 1 at 3.03 Å)", "Li3": "6 Ge (2 at 2.76, 2 at 2.82 and 2 at 2.86 Å), 2 Li at 2.92 and 3.03 Å and 1 Rb at 3.62 Å", "Li4": "9 Ge at 2.83 to 3.04 Å and 6 Li (4 at 2.98 to 3.06 and 2 at 3.44 Å)", "Li5": "3 Ge (1 at 2.56 and 2 at 2.66 Å), 5 Li (1 at 2.62, 2 at 3.19 and 2 at 3.44 Å) and 1 Rb at 3.86 Å [2 more Ge at 3.66 Å]", "Li6": "6 Ge (3 at 2.60 to 2.67 and 3 at 3.18 to 3.48 Å), 3 Li (1 at 2.62 and 2 at 3.06 Å) and 2 Rb at 3.53 and 3.54 Å [2 more Ge at 4.12 Å]", "Ge1": "3 Ge at 2.58 Å, 6 Li (3 at 2.67 and 3 at 2.83 Å) and 1 Rb at 3.85 Å", "Ge2": "3 Ge (1 at 2.51 and 2 at 2.63 Å) and 6 Li at 2.76 to 3.02 Å", "Ge3": "3 Ge (1 at 2.51 and 2 at 2.62 Å), 7 Li at 2.66 to 3.18 Å and 1 Rb at 3.68 Å", "Ge4": "3 Ge (2 at 2.54 and 1 at 2.58 Å), 5 Li (1 at 2.56, 2 at 2.82 and 2 at 3.00 Å) and 1 Rb at 3.73 Å [1 more Li at 3.48 Å]", "Ge5": "3 Ge (1 at 2.49, 1 at 2.58 and 1 at 2.62 Å), 5 Li at 2.60 to 3.04 Å and 2 Rb at 3.66 and 3.91 Å"}, "lowest_mixture_of_other_formulas": [{"formula": "LiGe", "space_group": "I4_1/a", "share_of_atoms": 0.833, "formation_energy_eV_per_atom": -0.302, "structure_is_from": "the Materials Project"}, {"formula": "Rb3LiGe4", "space_group": "Pnma", "share_of_atoms": 0.167, "formation_energy_eV_per_atom": -0.316, "structure_is_by_analogy": true}], "energy_above_that_mixture_meV_per_atom": 34}, "measured": ["Measured: volume 21.55 Å³/atom (diffraction)."], "notes_on_the_results": {"notes": ["With a gap as narrow as this crystal's, r²SCAN can put the wrong valley lowest, as it does in Ge.", "The relaxed crystal is itself among the listed phases, one from the Materials Project, and the Materials Project or the COD lists a sample in its space group.", "No moments survive from a start with parallel spins.", "The band gap is indirect, from M to Γ. The least direct gap lies at M.", "At its size, the gap in r²SCAN is typically 20 to 40% too narrow, by our tests, and can be under half the real one."]}, "run_times": {"relaxation_and_ground_state": ["The learned potential PET-MAD, first guess at the structure, which DFT may not use (64 atoms): 9 s on 4 vCPUs (AMD EPYC).", "r²SCAN single point, 2 runs (64 atoms): 49 s (48 k-points) and 54 s (18 k-points, spin-polarised) on 16 vCPUs (Intel Xeon).", "r²SCAN relaxation (64 atoms, 18 k-points, 6 steps): 41 s on 16 vCPUs (Intel Xeon).", "r²SCAN single point with band energies, 2 runs (64 atoms, 32 k-points): 43 s (bands at 8 k-points) and 75 s (bands at 21 k-points) on 16 vCPUs (Intel Xeon).", "Together these used 70 vCPU-minutes."]}}